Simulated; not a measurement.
{"formula": "RuZn2Ga", "space_group": "P2_1/m", "property": "plasma frequency and Fermi velocity", "method": {"name": "r²SCAN", "program": "The DFT code and BoltzTraP2 26.3.1", "known_error": "In our tests on 28 metals, its plasma frequencies missed the measured ones by 13% in the median and were mostly too high, most of all in the magnets Fe and FeSn, at 1.7 and 2.6 times the measured."}, "notes": ["BoltzTraP2 interpolated the bands from 506 irreducible k-points. The sums over the Fermi surface are at 300 K, without spin–orbit coupling. The plasma frequency is Drude's, unscreened. All electrons are taken to have one mean free path λ, which isn't calculated. Correlations that make electrons heavier are left out."], "values": {"plasma_frequency_eV": 3.94, "rms_fermi_velocity_1e5_m_per_s": 5.72, "resistivity_times_mean_free_path_1e-16_ohm_m2": 18.9, "lowest_plasma_frequency_eV": 2.64, "highest_plasma_frequency_eV": 5.22, "resistivity_times_mean_free_path_along_best_axis_1e-16_ohm_m2": 11.5, "resistivity_times_mean_free_path_along_worst_axis_1e-16_ohm_m2": 34.8}, "structure": {"cell": {"a": 4.993, "b": 4.204, "c": 5.286, "beta": 95.07}, "sites": [["Ru", "2e", 0.1703, 0.25, 0.1865], ["Zn", "2e", 0.1155, 0.25, 0.6791], ["Zn", "2e", 0.6327, 0.25, 0.5135], ["Ga", "2e", 0.6639, 0.25, 0.0223]], "relaxed_in": "r²SCAN", "starting_structure": "a calculated one from the Alexandria database"}, "ground_state": {"method": "r²SCAN", "program": "dft", "energy_above_hull_meV_per_atom": 48, "magnetic_order": "none"}, "notes_on_the_results": {"notes": ["The plasma frequency is 5.22 eV along b, 3.52 at 12° from [10−1] and 2.64 at 16° from [101], with a root mean square of 3.94. On their own k-mesh, these sums have 0.25 states per eV and atom at the Fermi level.", "The resistivity times λ is 11.5 × 10⁻¹⁶ Ω m² along b, 23.3 at 20° from [10−1] and 34.8 at 21° from the normal to the bc plane, with a harmonic mean of 18.9."]}, "run_times": {"this_property": ["r²SCAN single point with band energies, 3 runs (8 atoms, 420 k-points): from 9 s (bands at 184 k-points) to 12 s (bands at 320 k-points) on 16 vCPUs (AMD EPYC), summing to 31 s.", "BoltzTraP2, band interpolation and Boltzmann transport, 2 runs (8 atoms, 3 bands): 3 s (184 irreducible k-points) and 4 s (506 irreducible k-points) on 4 vCPUs (AMD EPYC).", "Together these used 8.7 vCPU-minutes."]}}